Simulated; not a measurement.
{"formula": "Ag3GeO4", "space_group": "P-43n", "property": "band gap", "method": {"name": "HSE06, without phonons or spin–orbit coupling", "program": "dft", "known_error": "In our tests HSE06 and r²SCAN disagreed on which magnets are half-metals, as on Co₂MnSi and Co₂FeSi, and we have no test of one spin's gap against measurement."}, "notes": ["HSE06 exaggerates a metal's splitting of the spins, and can make a half-metal of one that really has no such gap, or no moments.", "The calculation keeps the crystal's symmetry, so it could miss a gap that needs orbitals or charges to order, or atoms to pair.", "The remaining notes are on the crystal's structure and ground state.", "Without a U, r²SCAN can turn an insulating oxide or halide with moments into a metal.", "r²SCAN can give a metal moments that are too large, or that the real one lacks, and can choose the wrong order."], "caution": "The crystal's structure or ground state is in some doubt; see the notes after the results.", "values": {"band_gap_eV": 0.0, "gap_of_one_spin_eV": 1.51, "sizes_of_the_largest_moments_within_atomic_spheres_μB": {"Ag": 0.16, "O": 0.14}}, "structure": {"cell": {"a": 6.029}, "sites": [["Ag", "6c", 0.25, 0.5, 0], ["Ge", "2a", 0, 0, 0], ["O", "8e", 0.1696, 0.1696, 0.1696]], "relaxed_in": "r²SCAN", "starting_structure": "a calculated one, made by putting other elements into a structure from the Materials Project or the Crystallography Open Database and relaxing it with the learned potential PET-OMat"}, "ground_state": {"method": "r²SCAN", "program": "dft", "energy_above_hull_meV_per_atom": 21, "band_gap_eV": 0.0, "magnetic_order": "ferromagnetic"}, "notes_on_the_results": {"notes": ["It is a half-metal in HSE06: the majority spin has a gap of 1.51 eV, with the Fermi level about 0.5 eV above the gap's lower edge.", "In r²SCAN it isn't a half-metal.", "The remaining notes are on the crystal's structure and ground state.", "The Ag ions lie on a symmetry axis and, by a rough count from the net moment, may have their d level partly filled, and no run started from a Jahn–Teller distortion that alternates from ion to ion. So r²SCAN could have missed a gap that needs such a distortion, or an order of the orbitals or charges."]}, "run_times": {"this_property": ["HSE06 single point with band energies (16 atoms, 5×5×5 k-mesh, bands at 6 k-points, spin-polarised): 5.5 min on 16 vCPUs (AMD EPYC).", "PBEsol+U single point (16 atoms, 3×3×3 k-mesh, spin-polarised): 11 s on 4 vCPUs (Intel Xeon 6975P-C).", "HSE06 single point (16 atoms, 5×5×5 k-mesh, spin-polarised): 96 s on 16 vCPUs (AMD EPYC).", "Together these used 1.9 vCPU-hours."]}}